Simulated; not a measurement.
{"formula": "TeO2", "space_group": "Pmc2_1", "property": "shifts of the vibrations at Γ with pressure", "method": {"name": "harmonic modes at Γ, from force constants by displacements in r²SCAN+rVV10, in cells with 2% less and more volume, with the shape and atoms relaxed", "program": "The DFT code, with our own scripts for the modes and their slopes", "known_error": "In our tests on 14 insulators without moments, half of 62 measured slopes, all under 10 cm⁻¹ per GPa, were met within 0.4, and nine in ten within 1.1."}, "notes": ["A Grüneisen parameter is −d ln ν/d ln V, and a slope is that times the frequency over the bulk modulus, both at zero pressure and 0 K.", "A line whose frequency is imaginary or zero is given no shift.", "Under 50 cm⁻¹ neither a Grüneisen parameter nor a slope counts as a value, since a small error in the forces can change them much.", "In our tests, two codes' Grüneisen parameters differed by up to 0.15 for lines above 170 cm⁻¹, and mostly by up to 0.4 for those from 90 to 150, and none under 90 was compared. For a line near 90 cm⁻¹ that pressure softens fast, they were −5.9 and −4.4.", "Polar modes are taken at their transverse frequencies.", "A negative frequency is an imaginary one.", "Wavevectors q are in the reciprocal axes of the conventional cell.", "The values leave out spin–orbit coupling.", "The remaining notes are on the crystal's structure and ground state.", "The gap in r²SCAN+rVV10 is typically 20 to 30% too narrow, by our tests."], "caution": "Some of these results are doubtful; see the notes after them.", "values": {"highest_mode_slope_cm-1_per_GPa": null, "highest_mode_gruneisen_parameter": null, "least_gruneisen_parameter_of_modes_from_50_cm-1": null, "modes": [{"frequency_cm-1": -45, "symmetry": "A2", "allowed_in": "Raman", "gruneisen_parameter": null, "slope_cm-1_per_GPa": null, "kinetic_energy_and_motion": "Te 71%, O 29%"}, {"frequency_cm-1": 39, "symmetry": "A1", "allowed_in": "Raman and infrared", "gruneisen_parameter": null, "slope_cm-1_per_GPa": null, "kinetic_energy_and_motion": "Te 81%, O 19%"}, {"frequency_cm-1": 105, "symmetry": "B2", "allowed_in": "Raman and infrared", "gruneisen_parameter": null, "slope_cm-1_per_GPa": null, "kinetic_energy_and_motion": "Te 76%, O 24%"}, {"frequency_cm-1": 121, "symmetry": "A1", "allowed_in": "Raman and infrared", "gruneisen_parameter": null, "slope_cm-1_per_GPa": null, "kinetic_energy_and_motion": "Te 73%, O 27%"}, {"frequency_cm-1": 123, "symmetry": "B1", "allowed_in": "Raman and infrared", "gruneisen_parameter": null, "slope_cm-1_per_GPa": null, "kinetic_energy_and_motion": "O 60%, Te 40%"}, {"frequency_cm-1": 139, "symmetry": "A2", "allowed_in": "Raman", "gruneisen_parameter": null, "slope_cm-1_per_GPa": null, "kinetic_energy_and_motion": "O 63%, Te 37%"}, {"frequency_cm-1": 148, "symmetry": "B2", "allowed_in": "Raman and infrared", "gruneisen_parameter": null, "slope_cm-1_per_GPa": null, "kinetic_energy_and_motion": "Te 86%"}, {"frequency_cm-1": 163, "symmetry": "A2", "allowed_in": "Raman", "gruneisen_parameter": null, "slope_cm-1_per_GPa": null, "kinetic_energy_and_motion": "O 73%, Te 27%"}, {"frequency_cm-1": 171, "symmetry": "B2", "allowed_in": "Raman and infrared", "gruneisen_parameter": null, "slope_cm-1_per_GPa": null, "kinetic_energy_and_motion": "Te 88%"}, {"frequency_cm-1": 172, "symmetry": "A1", "allowed_in": "Raman and infrared", "gruneisen_parameter": null, "slope_cm-1_per_GPa": null, "kinetic_energy_and_motion": "Te 93%"}, {"frequency_cm-1": 188, "symmetry": "B1", "allowed_in": "Raman and infrared", "gruneisen_parameter": null, "slope_cm-1_per_GPa": null, "kinetic_energy_and_motion": "O 85%, Te 15%"}, {"frequency_cm-1": 199, "symmetry": "A2", "allowed_in": "Raman", "gruneisen_parameter": null, "slope_cm-1_per_GPa": null, "kinetic_energy_and_motion": "O 60%, Te 40%"}, {"frequency_cm-1": 211, "symmetry": "B1", "allowed_in": "Raman and infrared", "gruneisen_parameter": null, "slope_cm-1_per_GPa": null, "kinetic_energy_and_motion": "O 60%, Te 40%"}, {"frequency_cm-1": 224, "symmetry": "A1", "allowed_in": "Raman and infrared", "gruneisen_parameter": null, "slope_cm-1_per_GPa": null, "kinetic_energy_and_motion": "O 90%"}, {"frequency_cm-1": 233, "symmetry": "B1", "allowed_in": "Raman and infrared", "gruneisen_parameter": null, "slope_cm-1_per_GPa": null, "kinetic_energy_and_motion": "O 93%"}, {"frequency_cm-1": 254, "symmetry": "B2", "allowed_in": "Raman and infrared", "gruneisen_parameter": null, "slope_cm-1_per_GPa": null, "kinetic_energy_and_motion": "O 90%"}, {"frequency_cm-1": 258, "symmetry": "A1", "allowed_in": "Raman and infrared", "gruneisen_parameter": null, "slope_cm-1_per_GPa": null, "kinetic_energy_and_motion": "O 82%, Te 18%"}, {"frequency_cm-1": 272, "symmetry": "A2", "allowed_in": "Raman", "gruneisen_parameter": null, "slope_cm-1_per_GPa": null, "kinetic_energy_and_motion": "O 92%"}, {"frequency_cm-1": 313, "symmetry": "B2", "allowed_in": "Raman and infrared", "gruneisen_parameter": null, "slope_cm-1_per_GPa": null, "kinetic_energy_and_motion": "O 82%, Te 18%"}, {"frequency_cm-1": 315, "symmetry": "A1", "allowed_in": "Raman and infrared", "gruneisen_parameter": null, "slope_cm-1_per_GPa": null, "kinetic_energy_and_motion": "O 90%"}, {"frequency_cm-1": 333, "symmetry": "B2", "allowed_in": "Raman and infrared", "gruneisen_parameter": null, "slope_cm-1_per_GPa": null, "kinetic_energy_and_motion": "O 96%"}, {"frequency_cm-1": 501, "symmetry": "A2", "allowed_in": "Raman", "gruneisen_parameter": null, "slope_cm-1_per_GPa": null, "kinetic_energy_and_motion": "O 88%; stretches Te–O"}, {"frequency_cm-1": 508, "symmetry": "B1", "allowed_in": "Raman and infrared", "gruneisen_parameter": null, "slope_cm-1_per_GPa": null, "kinetic_energy_and_motion": "O 87%; stretches Te–O"}, {"frequency_cm-1": 523, "symmetry": "A1", "allowed_in": "Raman and infrared", "gruneisen_parameter": null, "slope_cm-1_per_GPa": null, "kinetic_energy_and_motion": "O 83%, Te 17%; stretches Te–O"}, {"frequency_cm-1": 544, "symmetry": "B2", "allowed_in": "Raman and infrared", "gruneisen_parameter": null, "slope_cm-1_per_GPa": null, "kinetic_energy_and_motion": "O 84%, Te 16%; stretches Te–O"}, {"frequency_cm-1": 606, "symmetry": "A2", "allowed_in": "Raman", "gruneisen_parameter": null, "slope_cm-1_per_GPa": null, "kinetic_energy_and_motion": "O 96%; stretches Te–O"}, {"frequency_cm-1": 608, "symmetry": "B1", "allowed_in": "Raman and infrared", "gruneisen_parameter": null, "slope_cm-1_per_GPa": null, "kinetic_energy_and_motion": "O 96%; stretches Te–O"}, {"frequency_cm-1": 650, "symmetry": "A1", "allowed_in": "Raman and infrared", "gruneisen_parameter": null, "slope_cm-1_per_GPa": null, "kinetic_energy_and_motion": "O 94%; stretches Te–O"}, {"frequency_cm-1": 671, "symmetry": "B2", "allowed_in": "Raman and infrared", "gruneisen_parameter": null, "slope_cm-1_per_GPa": null, "kinetic_energy_and_motion": "O 93%; stretches Te–O"}, {"frequency_cm-1": 690, "symmetry": "A1", "allowed_in": "Raman and infrared", "gruneisen_parameter": null, "slope_cm-1_per_GPa": null, "kinetic_energy_and_motion": "O 93%; stretches Te–O"}, {"frequency_cm-1": 759, "symmetry": "B2", "allowed_in": "Raman and infrared", "gruneisen_parameter": null, "slope_cm-1_per_GPa": null, "kinetic_energy_and_motion": "O 92%; stretches Te–O"}, {"frequency_cm-1": 774, "symmetry": "A1", "allowed_in": "Raman and infrared", "gruneisen_parameter": null, "slope_cm-1_per_GPa": null, "kinetic_energy_and_motion": "O 95%; stretches Te–O"}, {"frequency_cm-1": 790, "symmetry": "B2", "allowed_in": "Raman and infrared", "gruneisen_parameter": null, "slope_cm-1_per_GPa": null, "kinetic_energy_and_motion": "O 93%; stretches Te–O"}], "bulk_modulus_GPa": 34, "percent_change_of_axes_for_1_percent_of_volume": {"a": 0.11, "b": 0.43, "c": 0.47}}, "measured": ["Measured on TeO2 (P41212): bulk modulus 46 GPa.", "Measured on TeO2 (paratellurite, P41212): bulk modulus 45 GPa (298 K, adiabatic).", "Measured on TeO2 (P43212): bulk modulus 48.7 GPa (single crystal, resonant ultrasound down to 10 K)."], "structure": {"cell": {"a": 5.342, "b": 4.349, "c": 7.773}, "sites": [["Te", "2a", 0, 0.1172, 0], ["Te", "2b", 0.5, 0.2818, 0.3622], ["O", "2a", 0, 0.2174, 0.2323], ["O", "2b", 0.5, 0.3068, 0.921], ["O", "4c", 0.2494, 0.2017, 0.5375]], "relaxed_in": "r²SCAN+rVV10", "starting_structure": "a calculated one from the Alexandria database"}, "ground_state": {"method": "r²SCAN+rVV10", "program": "dft", "energy_above_hull_meV_per_atom": 41, "magnetic_order": "none"}, "notes_on_the_results": {"notes": ["An imaginary frequency means that in r²SCAN+rVV10 the crystal would distort along that vibration. Moving the atoms along the vibration at 45i cm⁻¹ would lower the space group to P2_1.", "No shift counts as a value, since the structure is unstable as calculated.", "Its harmonic spectrum, by frozen waves, has a mode of 93i cm⁻¹ at q = (0, 1/2, 0), so the crystal may distort at 0 K, and all of this is for the undistorted structure.", "The remaining notes are on the crystal's structure and ground state.", "The crystal lies 41 meV per atom above another structure of this formula, a measured one (COD 1530871) in space group P4_32_12, whose strongest bonds, judged by their lengths, form a three-dimensional network."]}, "run_times": {"this_property": ["r²SCAN+rVV10 relaxation in a fixed cell, 8 runs (12 atoms, 224 k-points): from 9 s (1 step) to 35 s (6 steps) on 16 vCPUs (AMD EPYC), summing to 2.5 min.", "r²SCAN+rVV10 finite-difference Γ-point phonons with their ground state, 2 runs (12 atoms, 48 k-points): 66 to 87 s each on 16 vCPUs (Intel Xeon).", "r²SCAN+rVV10 finite-difference Γ-point phonons with their ground state (12 atoms, 48 k-points): 53 s on 16 vCPUs (AMD EPYC).", "Together these used 95 vCPU-minutes."]}}